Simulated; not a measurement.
{"case": "N in place of Si at the interface of Al(001) on Si(001)", "method": "The results below are calculated by density functional theory, and not measured. Each follows the name of its functional. The learned potential PET-MAD relaxed 176 starting structures. From its lowest, undistorted sites and displacements of the best, r²SCAN in our DFT code (PAW, 500 eV, Gaussian smearing of 0.1 eV) relaxed 25 to 0.02 eV/Å on a shifted 3×3 k-mesh, and gave the listed sites' values on 6×6. The slab has a dipole correction. Its two ends are held, at the distance that PET-MAD's relaxation or else the clean cell gave, unless r²SCAN's stress across it was over 0.3 GPa and so reset that. HSE06, also in our DFT code, ran on the whole cell at r²SCAN's structures. Its value is its difference from r²SCAN on 4×4, added to r²SCAN's. Taking that on 3×3 instead moves the energies and shifts that are given by up to 0.05 eV. For 4 of HSE06's sites our DFT code warned that a state with a gap or unpaired electrons might lie lower, which wasn't pursued. Band edges are the bulk crystal's in the same functional, placed in the cell by the potential at its atoms. For the lower density, only each region's lowest site, and any undistorted rival of a distorted one, were relaxed again by r²SCAN in a wider cell, with spin where they had it and values on 2×2. The meshes leave a change of under about 0.03 eV between the densities unresolved. A site has spin only where a moment is given. Nothing has spin–orbit coupling.", "check_against_measurements": "This method failed its check against measurements: r²SCAN missed 14 segregation and partition energies at silicides and germanides by 0.46 eV (root mean square), against 0.28 eV for guessing zero, though nearly all of those rest on one study each and about half weren't at equilibrium. Its shifts at the lowest site missed 22 measured changes in the effective barrier, mostly at unknown densities of dopant, by 0.26 eV, against 0.29 eV for guessing no change, and had the right sign for only 11 of the 15 that were 0.1 eV or more. No measurement tested the segregation energy from the semiconductor's interior, which site is lowest, the barriers themselves, or any value in HSE06 or at the lower density.", "numerical_checks": "In 24 cases at contacts, r²SCAN single points in VASP came within 0.08 eV of our DFT code's for one segregation energy each and any shift, and a finer k-mesh moved those by up to 0.04 eV. A longer search found no lower site for that energy but for a form of Se in Si that only a dense sheet can take. A slab thinner by a fifth moved four dopants' energies at one contact by up to 0.07 eV from the semiconductor's interior and 0.13 eV from the metal's.", "limits": "This is one ordered interface at 0 K, with one dopant atom in each cell. It has no steps, dislocations, vacancies, clusters or second phases, which can dominate a real sample, and nothing tests whether so much of the dopant would dissolve.", "interface": "Calculated figures here are r²SCAN's, unless another method is named. Al (fcc, space group Fm-3m, with a = 3.99 Å before straining) is laid with its (001) face on Si(001), and its [1 0 0] direction along the semiconductor's [1 1 0]. The semiconductor has r²SCAN's own lattice, and the contact is strained to fit it, by −3.6% both along that direction and across it. That leaves it under a mean compression of 4.2 GPa, which a relaxed film lacks. That stress raises a dopant's energy inside the contact by about 0.13 eV for each 5 Å³ that it adds, and does the opposite for one that shrinks the crystal. This orientation was picked because it fits a small cell, and needn't be the one in which a real film grows. The Si ends in a plane of 4 Si. The next plane has 4 Al, and the one over it 8 Al. The bonds from the semiconductor to the contact, up to 1.2 times the sum of the covalent radii, are 8 Si–Al of 2.47 Å. The slab has 28 Å of the semiconductor under 14 Å of the contact. The contact's far face is held on the strained crystal's sites, and is bare. Hydrogen closes every bond of the semiconductor's far face. The learned potential PET-MAD searched over where the contact begins and how the two lie, with single atoms of Al added or removed, and r²SCAN relaxed 10 of its lowest structures. The lowest of those was taken. Short anneals with that potential then found no lower arrangement of the same atoms. The search may have missed a lower structure, and kept only abrupt ones, so any mixing or further reaction of the two crystals is left out. The structure wasn't compared with a measured one.", "definitions": "The segregation energy is that of the cell with N on the lowest site found at the interface, less that with it on the lowest found in one side's interior, both in place of Si. It is negative where the dopant prefers the interface, which reaches from about 3.7 Å under the boundary to 3.8 Å over it. The boundary is the height at which Si, below, meets Al. The energies in sites count from that lowest site at the interface. Every cell is neutral and has one dopant, so in an interior too the dopants form a sheet. Its carriers can pass to the other side, 1 to 2 nm away, so that reference isn't a bulk crystal's at a set Fermi level. The shift is the doped cell's barrier for electrons less the clean cell's, from the electrostatic potential at the deep atoms of each side, so that it includes any band bending in the first 1 to 2 nm. The barrier for holes changes by as much the other way. A barrier lies between the Fermi level and a band edge of bulk Si, and is negative where the Fermi level is in that band. N was also tried in place of Al or as an interstitial, with DFT only where the potential put that near the lowest. Sites that replace different atoms are compared at the chemical potentials that the crystals Si and Al set.", "warnings": ["Some of these results are doubtful; see the notes after them."], "dopant_density_in_1e14_per_cm2": 1.69, "segregation_energy_eV": {"from the interior of Si": {"r2SCAN": -2.4, "HSE06": -2.56}}, "electron_barrier_shift_eV": {"r2SCAN": -0.2, "HSE06": -0.27}, "lowest_site_at_the_interface": {"relaxed_in": "r2SCAN", "place": "the first atomic layer of Si", "sort": "in place of Si", "height_over_the_boundary_A": -0.9, "neighbours": "2 Si at 1.94 Å and 2 Al at 2.03 Å", "replaces_atom": 81}, "barriers_eV": {"r2SCAN": {"clean": {"for electrons": 0.63, "for holes": 0.15}, "doped": {"for electrons": 0.43, "for holes": 0.35}}, "HSE06": {"clean": {"for electrons": 0.87, "for holes": 0.28}, "doped": {"for electrons": 0.6, "for holes": 0.55}}}, "at_a_lower_density_in_r2SCAN": {"dopant_density_in_1e14_per_cm2": 0.42, "segregation_energy_eV": {"from the interior of Si": -2.87}, "electron_barrier_shift_eV": -0.03, "neighbours_at_the_interface": "2 Si at 1.90 Å and 2 Al at 2.03 Å"}, "over_all_sorts_of_site_in_r2SCAN": {"lowest_sort": {"at the interface": "as an interstitial", "inside Si": "as an interstitial", "inside Al": "as an interstitial"}, "segregation_energy_eV": {"from the interior of Si": -2.5, "from the interior of Al": -0.39}, "electron_barrier_shift_eV": -0.02}, "sites": [{"relaxed_in": "r2SCAN", "place": "the interior of Si", "sort": "as an interstitial", "height_over_the_boundary_A": -16.8, "neighbours": "3 Si at 1.72 to 1.82 Å", "moment_muB": {"r2SCAN": 1.0}, "counts_as_the_interface": false, "energy_eV": {"r2SCAN": 2.24}}, {"relaxed_in": "r2SCAN", "place": "the interior of Si", "sort": "in place of Si", "height_over_the_boundary_A": -16.1, "neighbours": "3 Si at 1.82 to 1.86 Å", "replaces_atom": 43, "moved_off_that_site_A": 0.5, "moment_muB": {"r2SCAN": 1.0}, "counts_as_the_interface": false, "energy_eV": {"r2SCAN": 2.4}, "raises_the_upper_ends_levels_against_the_lowers_by_eV": {"r2SCAN": 0.12}}, {"relaxed_in": "r2SCAN", "place": "the interior of Si", "sort": "as an interstitial", "height_over_the_boundary_A": -15.7, "neighbours": "3 Si at 1.71 to 1.76 Å", "largest_move_of_another_atom_A": 0.7, "counts_as_the_interface": false, "energy_eV": {"r2SCAN": 2.23}, "raises_the_upper_ends_levels_against_the_lowers_by_eV": {"r2SCAN": 0.4}}, {"relaxed_in": "r2SCAN", "place": "the interior of Si", "sort": "in place of Si", "height_over_the_boundary_A": -15.7, "neighbours": "4 Si at 2.02 to 2.03 Å", "replaces_atom": 43, "counts_as_the_interface": false, "energy_eV": {"r2SCAN": 2.4, "HSE06": 2.56}, "raises_the_upper_ends_levels_against_the_lowers_by_eV": {"r2SCAN": 0.31}}, {"relaxed_in": "r2SCAN", "place": "the sixth atomic layer of Si", "sort": "in place of Si", "height_over_the_boundary_A": -7.6, "neighbours": "4 Si at 2.02 to 2.03 Å", "replaces_atom": 49, "counts_as_the_interface": false, "energy_eV": {"r2SCAN": 2.3}, "raises_the_upper_ends_levels_against_the_lowers_by_eV": {"r2SCAN": 0.33}}, {"relaxed_in": "r2SCAN", "place": "the third atomic layer of Si", "sort": "in place of Si", "height_over_the_boundary_A": -4.0, "neighbours": "3 Si at 1.79 to 1.84 Å", "replaces_atom": 79, "moved_off_that_site_A": 0.6, "largest_move_of_another_atom_A": 0.9, "counts_as_the_interface": true, "energy_eV": {"r2SCAN": 1.68, "HSE06": 1.65}, "electron_barrier_shift_eV": {"r2SCAN": -0.16, "HSE06": -0.2}}, {"relaxed_in": "r2SCAN", "place": "the third atomic layer of Si", "sort": "in place of Si", "height_over_the_boundary_A": -3.6, "neighbours": "4 Si at 1.99 to 2.03 Å", "replaces_atom": 79, "counts_as_the_interface": true, "energy_eV": {"r2SCAN": 1.96}, "electron_barrier_shift_eV": {"r2SCAN": -0.29}}, {"relaxed_in": "r2SCAN", "place": "the first atomic layer of Si", "sort": "in place of Si", "height_over_the_boundary_A": -0.9, "neighbours": "2 Si at 1.94 Å and 2 Al at 2.03 Å", "replaces_atom": 81, "counts_as_the_interface": true, "energy_eV": {"r2SCAN": 0.0, "HSE06": 0.0}, "electron_barrier_shift_eV": {"r2SCAN": -0.2, "HSE06": -0.27}}, {"relaxed_in": "r2SCAN", "place": "the interface", "sort": "as an interstitial", "height_over_the_boundary_A": 1.5, "neighbours": "4 Al at 1.85 to 1.94 Å", "largest_move_of_another_atom_A": 0.7, "counts_as_the_interface": true, "energy_eV": {"r2SCAN": -0.26}, "electron_barrier_shift_eV": {"r2SCAN": -0.02}}, {"relaxed_in": "r2SCAN", "place": "the interface", "sort": "as an interstitial", "height_over_the_boundary_A": 2.1, "neighbours": "5 Al at 1.89 to 2.11 Å", "largest_move_of_another_atom_A": 0.6, "counts_as_the_interface": true, "energy_eV": {"r2SCAN": -0.27, "HSE06": -0.14}, "electron_barrier_shift_eV": {"r2SCAN": -0.02, "HSE06": -0.04}}, {"relaxed_in": "r2SCAN", "place": "the interior of Al", "sort": "as an interstitial", "height_over_the_boundary_A": 5.9, "neighbours": "4 Al at 1.84 to 1.85 Å", "counts_as_the_interface": false, "energy_eV": {"r2SCAN": 0.12}}], "change_in_an_electrons_potential_energy": {"about": "In r²SCAN, with the dopant on that lowest site: the median over the other atoms in slices of 4 Å, against the deep atoms of Si.", "height_over_the_boundary_A": [-29, -25, -21, -18, -15, -11, -6, -2, 2, 6, 10, 14], "eV": [0.0, 0.0, 0.0, 0.0, 0.0, -0.01, 0.0, 0.0, 0.18, 0.2, 0.2, 0.21]}, "structures": {"about": "Cartesian positions in Å, both relaxed in r²SCAN. The doped one has the lowest site at the interface, and began from PET-MAD's relaxed structure. Atoms count from 1.", "cell": [[7.6993, 0.0, 0.0], [0.0, 7.6993, 0.0], [0.0, 0.0, 58.7949]], "boundary_z": 37.15, "held_atoms": [1, 2, 9, 10, 17, 18, 25, 26, 33, 34, 35, 36, 37, 38, 39, 40, 120, 121, 125, 126, 130, 131, 135, 136, 140, 141, 145, 146, 150, 151, 155, 156], "clean": ["Si 3.554 3.855 7.652", "Si 3.903 5.779 8.937", "Si 5.823 1.931 10.297", "Si 5.786 3.855 11.657", "Si 0.012 0.006 13.018", "Si 0.014 1.931 14.380", "Si 1.939 5.780 15.741", "Si 1.939 0.006 17.103", "Si 3.555 0.004 7.651", "Si 3.902 1.929 8.937", "Si 5.823 5.780 10.297", "Si 5.786 0.006 11.657", "Si 0.012 3.856 13.018", "Si 0.014 5.780 14.379", "Si 1.939 1.931 15.741", "Si 1.939 3.855 17.103", "Si 7.404 3.855 7.652", "Si 0.053 5.780 8.937", "Si 1.974 1.931 10.297", "Si 1.937 3.856 11.657", "Si 3.861 0.006 13.018", "Si 3.864 1.931 14.380", "Si 5.789 5.780 15.741", "Si 5.788 0.006 17.103", "Si 7.404 0.006 7.652", "Si 0.053 1.931 8.937", "Si 1.973 5.780 10.297", "Si 1.936 0.006 11.657", "Si 3.861 3.856 13.018", "Si 3.864 5.780 14.380", "Si 5.789 1.931 15.741", "Si 5.788 3.856 17.103", "H 2.081 3.857 7.451", "H 4.120 3.857 6.278", "H 2.081 0.005 7.449", "H 4.121 0.006 6.278", "H 0.270 3.855 6.278", "H 5.930 3.857 7.451", "H 5.930 0.009 7.452", "H 0.269 0.007 6.278", "Si 3.864 3.855 18.464", "Si 3.864 5.780 19.826", "Si 5.788 1.931 21.188", "Si 5.788 3.856 22.549", "Si 0.014 0.006 23.911", "Si 0.014 1.931 25.272", "Si 1.939 5.780 26.633", "Si 1.939 0.006 27.994", "Si 3.863 3.856 29.355", "Si 3.864 0.006 18.464", "Si 3.864 1.931 19.826", "Si 5.788 5.781 21.188", "Si 5.788 0.006 22.549", "Si 0.014 3.856 23.911", "Si 0.014 5.781 25.272", "Si 1.939 1.931 26.633", "Si 1.939 3.856 27.994", "Si 3.863 0.006 29.355", "Si 0.014 3.856 18.464", "Si 0.014 5.780 19.826", "Si 1.939 1.931 21.188", "Si 1.939 3.856 22.549", "Si 3.863 0.006 23.911", "Si 3.863 1.931 25.272", "Si 5.788 5.780 26.633", "Si 5.788 0.006 27.994", "Si 0.014 3.856 29.355", "Si 0.014 0.006 18.464", "Si 0.014 1.931 19.826", "Si 1.939 5.780 21.188", "Si 1.939 0.006 22.549", "Si 3.863 3.856 23.911", "Si 3.863 5.781 25.272", "Si 5.788 1.931 26.633", "Si 5.788 3.856 27.994", "Si 0.014 0.006 29.355", "Si 3.863 5.781 30.716", "Si 5.788 1.931 32.077", "Si 5.788 3.856 33.435", "Si 0.014 0.006 34.800", "Si 0.014 1.931 36.151", "Si 3.863 1.931 30.716", "Si 5.788 5.781 32.077", "Si 5.788 0.006 33.435", "Si 0.014 3.856 34.800", "Si 0.014 5.781 36.151", "Al 5.788 1.931 37.675", "Al 3.863 1.932 39.678", "Al 1.939 1.932 41.800", "Al 1.939 0.007 39.633", "Al 0.014 0.007 41.748", "Al 5.788 5.781 37.675", "Al 3.863 5.781 39.678", "Al 1.939 5.781 41.800", "Al 1.938 3.856 39.633", "Al 0.014 3.856 41.748", "Si 0.014 5.780 30.716", "Si 1.939 1.931 32.077", "Si 1.939 3.856 33.435", "Si 3.863 0.006 34.800", "Si 3.863 1.931 36.151", "Si 0.014 1.931 30.716", "Si 1.939 5.781 32.077", "Si 1.939 0.006 33.435", "Si 3.863 3.856 34.800", "Si 3.863 5.781 36.151", "Al 1.938 1.931 37.675", "Al 0.014 1.931 39.678", "Al 5.788 1.932 41.800", "Al 5.788 0.007 39.633", "Al 3.863 0.007 41.748", "Al 1.938 5.781 37.675", "Al 0.014 5.781 39.678", "Al 5.788 5.781 41.800", "Al 5.788 3.856 39.633", "Al 3.863 3.856 41.748", "Al 3.863 1.932 43.918", "Al 1.938 1.932 45.996", "Al 0.014 1.932 48.090", "Al 5.788 1.932 50.223", "Al 3.859 1.932 52.295", "Al 1.939 0.007 43.880", "Al 0.014 0.007 45.993", "Al 5.788 0.007 48.079", "Al 3.863 0.007 50.223", "Al 1.935 0.007 52.295", "Al 3.863 5.781 43.918", "Al 1.938 5.781 45.996", "Al 0.014 5.781 48.090", "Al 5.788 5.782 50.223", "Al 3.859 5.782 52.295", "Al 1.939 3.857 43.880", "Al 0.014 3.857 45.993", "Al 5.788 3.857 48.079", "Al 3.863 3.857 50.223", "Al 1.935 3.857 52.295", "Al 0.014 1.932 43.918", "Al 5.788 1.932 45.996", "Al 3.863 1.932 48.090", "Al 1.938 1.932 50.223", "Al 0.010 1.932 52.295", "Al 5.788 0.007 43.880", "Al 3.863 0.007 45.993", "Al 1.939 0.007 48.079", "Al 0.013 0.007 50.223", "Al 5.784 0.007 52.295", "Al 0.014 5.781 43.918", "Al 5.788 5.781 45.996", "Al 3.863 5.781 48.090", "Al 1.938 5.782 50.223", "Al 0.010 5.782 52.295", "Al 5.788 3.857 43.880", "Al 3.863 3.857 45.993", "Al 1.939 3.857 48.079", "Al 0.013 3.857 50.223", "Al 5.784 3.857 52.295"], "doped": ["Si 3.554 3.855 8.010", "Si 3.903 5.779 9.295", "Si 5.823 1.930 10.654", "Si 5.786 3.855 12.014", "Si 0.012 0.006 13.375", "Si 0.014 1.930 14.736", "Si 1.939 5.780 16.096", "Si 1.939 0.005 17.458", "Si 3.555 0.004 8.009", "Si 3.902 1.929 9.294", "Si 5.823 5.780 10.654", "Si 5.786 0.006 12.014", "Si 0.012 3.855 13.374", "Si 0.014 5.780 14.735", "Si 1.939 1.931 16.097", "Si 1.939 3.856 17.458", "Si 7.404 3.855 8.009", "Si 0.053 5.780 9.294", "Si 1.973 1.931 10.654", "Si 1.936 3.855 12.014", "Si 3.861 0.006 13.374", "Si 3.864 1.931 14.736", "Si 5.788 5.780 16.096", "Si 5.788 0.005 17.458", "Si 7.404 0.006 8.010", "Si 0.053 1.931 9.295", "Si 1.973 5.780 10.654", "Si 1.936 0.006 12.014", "Si 3.861 3.855 13.374", "Si 3.864 5.780 14.735", "Si 5.788 1.931 16.097", "Si 5.788 3.856 17.458", "H 2.081 3.857 7.809", "H 4.120 3.857 6.636", "H 2.081 0.005 7.807", "H 4.121 0.006 6.636", "H 0.270 3.855 6.636", "H 5.930 3.857 7.808", "H 5.930 0.009 7.809", "H 0.269 0.007 6.636", "Si 3.863 3.857 18.820", "Si 3.863 5.780 20.185", "Si 5.789 1.931 21.538", "Si 5.790 3.852 22.903", "Si 0.014 0.013 24.268", "Si 0.014 1.931 25.646", "Si 1.940 5.781 26.970", "Si 1.946 -0.012 28.348", "Si 3.863 3.892 29.725", "Si 3.863 0.004 18.820", "Si 3.863 1.931 20.178", "Si 5.790 5.780 21.546", "Si 5.790 0.010 22.903", "Si 0.014 3.848 24.268", "Si 0.014 5.780 25.615", "Si 1.948 1.931 27.004", "Si 1.946 3.874 28.348", "Si 3.863 -0.030 29.725", "Si 0.014 3.856 18.818", "Si 0.014 5.780 20.182", "Si 1.938 1.931 21.538", "Si 1.937 3.851 22.903", "Si 3.863 0.010 24.261", "Si 3.863 1.931 25.630", "Si 5.787 5.781 26.970", "Si 5.781 -0.012 28.348", "Si 0.014 3.870 29.694", "Si 0.014 0.005 18.818", "Si 0.014 1.931 20.177", "Si 1.937 5.780 21.545", "Si 1.937 0.010 22.903", "Si 3.863 3.851 24.261", "Si 3.863 5.780 25.612", "Si 5.779 1.931 27.004", "Si 5.781 3.874 28.348", "Si 0.014 -0.009 29.694", "Si 3.863 5.780 31.169", "Si 5.784 1.931 32.357", "Si 5.812 3.783 33.791", "Si 0.013 0.280 35.182", "N 0.014 1.931 36.200", "Si 3.863 1.931 31.014", "Si 5.843 5.781 32.509", "Si 5.812 0.080 33.791", "Si 0.013 3.583 35.182", "Si 0.014 5.781 36.353", "Al 6.186 1.931 37.538", "Al 3.863 1.932 39.565", "Al 1.958 1.932 41.806", "Al 1.931 0.040 39.652", "Al 0.014 0.005 41.772", "Al 5.787 5.782 37.806", "Al 3.863 5.781 39.756", "Al 1.941 5.781 41.843", "Al 1.931 3.824 39.652", "Al 0.014 3.859 41.772", "Si 0.014 5.781 31.078", "Si 1.943 1.931 32.357", "Si 1.914 3.783 33.791", "Si 3.863 0.057 35.099", "Si 3.863 1.931 36.531", "Si 0.014 1.931 31.019", "Si 1.884 5.781 32.509", "Si 1.914 0.080 33.791", "Si 3.863 3.805 35.099", "Si 3.863 5.781 36.346", "Al 1.541 1.931 37.538", "Al 0.013 1.932 39.774", "Al 5.768 1.932 41.806", "Al 5.795 0.040 39.652", "Al 3.863 0.012 41.768", "Al 1.939 5.781 37.806", "Al 0.014 5.781 39.747", "Al 5.786 5.781 41.843", "Al 5.795 3.824 39.652", "Al 3.863 3.852 41.768", "Al 3.863 1.932 43.940", "Al 1.936 1.932 46.019", "Al 0.014 1.932 48.104", "Al 5.788 1.932 50.223", "Al 3.859 1.932 52.295", "Al 1.939 0.012 43.906", "Al 0.013 0.009 46.003", "Al 5.786 0.005 48.090", "Al 3.863 0.007 50.223", "Al 1.935 0.007 52.295", "Al 3.863 5.781 43.951", "Al 1.936 5.781 46.016", "Al 0.014 5.782 48.095", "Al 5.788 5.782 50.223", "Al 3.859 5.782 52.295", "Al 1.938 3.852 43.906", "Al 0.013 3.854 46.003", "Al 5.786 3.859 48.090", "Al 3.863 3.857 50.223", "Al 1.935 3.857 52.295", "Al 0.014 1.932 43.920", "Al 5.790 1.932 46.019", "Al 3.863 1.932 48.100", "Al 1.938 1.932 50.223", "Al 0.010 1.932 52.295", "Al 5.788 0.012 43.906", "Al 3.863 0.007 46.015", "Al 1.940 0.005 48.090", "Al 0.013 0.007 50.223", "Al 5.784 0.007 52.295", "Al 0.014 5.781 43.935", "Al 5.790 5.781 46.016", "Al 3.863 5.782 48.102", "Al 1.938 5.782 50.223", "Al 0.010 5.782 52.295", "Al 5.788 3.852 43.906", "Al 3.863 3.857 46.015", "Al 1.940 3.859 48.090", "Al 0.013 3.857 50.223", "Al 5.784 3.857 52.295"]}, "notes_on_the_results": {"warnings": ["At the interface r²SCAN puts N 0.27 eV lower as an interstitial, so the main values aren't those of its lowest site.", "In r²SCAN the fit leaves Al under a mean pressure of 4.2 GPa, which can move a misfitting dopant's energy there by tenths of an eV from a relaxed film's.", "Inside Si, r²SCAN puts N 0.17 eV lower as an interstitial, so the main value from there isn't counted from its lowest site.", "In r²SCAN the segregation energy from Si changes by −0.47 eV at the lower density, so the main value isn't a lone dopant's."]}, "run_times": ["r²SCAN relaxation in our DFT code, 43 runs (156 to 157 atoms): 71 to 356 s each on 16 vCPUs (AMD EPYC, Intel Xeon).", "search of the dopant's sites with the learned potential PET-MAD (156 atoms): 622 s on 16 vCPUs (AMD EPYC).", "r²SCAN single point in our DFT code, 29 runs (1 to 157 atoms): 3 to 288 s each on 16 vCPUs (AMD EPYC, Intel Xeon).", "r²SCAN single point in our DFT code, 5 runs (156 to 624 atoms): 280 to 577 s each on 32 vCPUs (AMD EPYC).", "HSE06 single point in our DFT code, 9 runs (156 to 157 atoms): 139 to 273 s each on 32 vCPUs (AMD EPYC, Intel Xeon).", "HSE06 single point in our DFT code, 2 runs (2 to 156 atoms): 7 to 255 s each on 16 vCPUs (AMD EPYC).", "r²SCAN relaxation in our DFT code, 7 runs (624 atoms): 352 to 665 s each on 60 vCPUs (AMD EPYC, Intel Xeon).", "r²SCAN band edges of a bulk crystal in our DFT code, 2 runs (2 atoms): 5 s each on 16 vCPUs (AMD EPYC).", "HSE06 band edges of a bulk crystal in our DFT code (2 atoms): 7 s on 16 vCPUs (AMD EPYC)."]}